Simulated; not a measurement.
{"formula": "BaTeSe2", "space_group": "P2/m", "property": "effective masses", "method": {"name": "r²SCAN+rVV10 without spin–orbit coupling or phonons, as the bare bands' conductivity masses, averaged over each edge's carriers at 300 K", "program": "The DFT code and BoltzTraP2 26.3.1"}, "notes": ["A carrier's mass is the harmonic mean over directions.", "The distance to the next band is the least at one k-point, among the states within 0.1 eV of the edge.", "Coordinates of k are in the reciprocal axes of the conventional cell."], "caution": "Some of these results are doubtful; see the notes after them.", "structure": {"cell": {"a": 4.394, "b": 3.984, "c": 7.182, "beta": 105.81}, "sites": [["Ba", "1a", 0, 0, 0], ["Te", "1g", 0.5, 0, 0.5], ["Se", "2n", 0.3985, 0.5, 0.7552]], "relaxed_in": "r²SCAN+rVV10", "starting_structure": "a calculated one from the Alexandria database"}, "values": {"electron_mass_mₑ": 0.22, "electron_masses_by_direction_mₑ": {"along b": 0.12, "along c": 0.21, "normal to the bc plane": 1.6}, "electron_density_of_states_mass_mₑ": 0.33, "effective_density_of_conduction_states_at_300_K_per_cm3": 4.7e+18, "conduction_bottom_at": "zone-boundary point k = (0, 0, 0.5)", "distance_to_the_next_conduction_band_eV": 1.27, "hole_mass_mₑ": 0.45, "hole_masses_by_direction_mₑ": {"normal to the ab plane": 0.28, "along b": 0.48, "along a": 1.0}, "hole_density_of_states_mass_mₑ": 0.75, "effective_density_of_valence_states_at_300_K_per_cm3": 1.6e+19, "valence_top_at": "near k = (0.38, 0, −0.34)", "distance_to_the_next_valence_band_eV": 0.76}, "ground_state": {"method": "r²SCAN+rVV10", "program": "dft", "energy_above_hull_meV_per_atom": 95, "magnetic_order": "none"}, "notes_on_the_results": {"notes": ["The gap of these bands, 0.39 eV, is well under HSE06's with spin–orbit coupling, 0.77, so a light band's mass is probably too light.", "The remaining notes are on the crystal's structure and ground state.", "Another structure of this formula, one from Alexandria in space group Pm, lies 76 meV per atom below the crystal.", "In r²SCAN+rVV10, a gap as narrow as this crystal's is often half the real one, or less."], "on_the_method": {"known_error": "These bands' gap is far from HSE06's, which our tests don't cover, and a light band's mass can then be off by a factor of two or more."}}, "run_times": {"this_property": ["r²SCAN+rVV10 single point with band energies, 2 runs (4 atoms, 192 k-points): 24 s (bands at 248 k-points) and 28 s (bands at 140 k-points) on 4 vCPUs (Intel Xeon).", "r²SCAN+rVV10 single point with band energies, 3 runs (4 atoms, 192 k-points): from 4 s (bands at 320 k-points) to 12 s (bands at 285 k-points) on 16 vCPUs, summing to 20 s.", "BoltzTraP2, band interpolation and Boltzmann transport (4 atoms, 2 bands, 633 irreducible k-points): 7 s on 4 vCPUs (AMD EPYC).", "Together these used 9.3 vCPU-minutes."]}}